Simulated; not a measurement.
{"formula": "FrCeCdTe3", "space_group": "Cmcm", "property": "relaxed structure and formation energy", "method": {"name": "r²SCAN+rVV10", "program": "dft", "known_error": "On compounds with a large volume per atom in our tests, it missed measured formation enthalpies by 0.06 eV per atom and volumes by 1.7% on average."}, "notes": ["A learned potential took the relaxation's first steps, and DFT finished it. No distortion of lower symmetry was looked for, except any that an order of spins or orbitals brings, so the crystal may be unstable against one.", "The values with spin–orbit coupling rest on a further run, with no atom moved and the spins started along c. All the others leave it out.", "The hull is built from a list of measured and predicted phases of these elements, in the same method. Most of those were relaxed by a learned potential and then loosely by DFT, which in a few left the potential's cell as it was.", "A label such as Te1 counts that element's sites, in the structure's order.", "Our list of phases has no other structure of this formula, so none was compared.", "Nearly all the compounds of Fr from which the hull is built are copies of like elements' compounds, so a missing competing phase is likelier than usual.", "r²SCAN leaves the 4f electron of trivalent Ce at the Fermi level, which can make an insulator a metal. A partly filled 4f shell has several states in r²SCAN, and a calculation can end in one that is up to 0.1 eV per atom above the lowest.", "Francium has no stable isotope, so this crystal is radioactive.", "Its gap is called direct or indirect in the zone of the magnetic cell, which is twice as large as the crystal's primitive cell and folds its bands.", "r²SCAN+rVV10 can choose the wrong magnetic order, or give one to a crystal that really has none.", "The moment on Ce is the spin alone, without the orbital moment, which opposes the spin and is usually larger."], "caution": "Some of these results are doubtful; see the notes after them.", "structure": {"cell": {"a": 4.634, "b": 16.964, "c": 12.109}, "sites": [["Fr", "4c", 0, 0.2542, 0.25], ["Ce", "4a", 0, 0, 0], ["Cd", "4c", 0, 0.5401, 0.25], ["Te", "4c", 0, 0.9377, 0.25], ["Te", "8f", 0, 0.3741, 0.5519]], "relaxed_in": "r²SCAN+rVV10", "before_relaxation": {"source": "a guess, made by putting other elements into another crystal's structure, with its cell estimated from like compounds, by learned potentials and a fit to DFT's volumes", "space_group": "Cmcm", "cell": {"a": 4.691, "b": 17.418, "c": 12.234}, "sites": [["Fr", "4c", 0, 0.2513, 0.25], ["Ce", "4a", 0, 0, 0], ["Cd", "4c", 0, 0.5373, 0.25], ["Te", "4c", 0, 0.9359, 0.25], ["Te", "8f", 0, 0.376, 0.5538]]}}, "values": {"formation_energy_eV_per_atom": -1.302, "energy_above_hull_meV_per_atom": 0, "band_gap_eV": 1.07, "gap_is_direct": true, "least_direct_gap_eV": 1.07, "density_g_per_cm3": 5.99, "volume_Å3_per_atom": 39.66, "magnetic_order": "antiferromagnetic", "kind_of_order_is_decided_in_this_method": true, "net_moment_μB_per_formula_unit": 0.0, "formation_energy_with_spin_orbit_eV_per_atom": -1.296, "band_gap_with_spin_orbit_eV": 1.02, "dimensions_of_bonding": 3, "is_polar": false, "nearest_neighbours_Å": {"Cd–Te": 2.81, "Ce–Te": 3.21, "Fr–Te": 3.88}, "neighbours": {"Fr": "8 Te (2 at 3.88, 4 at 3.98 and 2 at 4.18 Å)", "Ce": "6 Te at 3.21 Å [CeTe₆ octahedron]", "Cd": "4 Te (2 at 2.81 and 2 at 2.90 Å) [CdTe₄ tetrahedron, angles 106 to 117°]", "Te1": "2 Cd at 2.90 Å (106° apart), 2 Ce at 3.21 Å and 2 Fr at 3.88 Å", "Te2": "1 Cd at 2.81 Å, 2 Ce at 3.21 Å and 3 Fr (2 at 3.98 and 1 at 4.18 Å)"}, "shortest_distances_of_other_pairs_Å": {"Ce–Cd": 3.87}, "lowest_mixture_of_other_formulas": [{"formula": "Fr2Cd3Te4", "space_group": "Ibam", "share_of_atoms": 0.5, "formation_energy_eV_per_atom": -0.849, "structure_is_by_analogy": true}, {"formula": "Ce2Te3", "space_group": "Pnma", "share_of_atoms": 0.278, "formation_energy_eV_per_atom": -1.74, "structure_is_from": "the Materials Project"}, {"formula": "FrCeTe2", "space_group": "R-3m", "share_of_atoms": 0.222, "formation_energy_eV_per_atom": -1.639, "structure_is_by_analogy": true}], "energy_above_that_mixture_meV_per_atom": -30}, "notes_on_the_results": {"notes": ["Through its 6 Te, Ce shares edges with 2 Ce and 4 Cd, and corners with 2 Ce (Ce–Te–Ce 141°). Through its 4 Te, Cd shares edges with 4 Ce, and corners with 2 Cd (Cd–Te–Cd 106°). That count leaves out Fr.", "The formation energy is relative to bcc Fr (a calculated form, as the solid has never been made), fcc Ce, hcp Cd and trigonal Te.", "The relaxed crystal is itself among the listed phases, one built by analogy with a form of CsNdCdTe₃.", "Beside the open 4f shell of trivalent Ce, the gap in r²SCAN+rVV10 usually opens at the 4f levels, and one of this size was typically a third of HSE06's in our tests."]}, "run_times": {"relaxation_and_ground_state": ["The learned potential PET-MAD, first guess at the structure, which DFT may not use (12 atoms): 11 s on 4 vCPUs (AMD EPYC).", "r²SCAN+rVV10 single point, 6 runs (12 atoms): from 49 s (24 k-points, light settings) to 2.3 min (24 k-points, spin-polarised) on 4 vCPUs (Intel Xeon), summing to 9.9 min.", "r²SCAN+rVV10 single point, 8 runs (spin-polarised): from 18 s (24 atoms, 12 k-points, light settings) to 90 s (24 atoms, 24 k-points, light settings) on 16 vCPUs, summing to 7.5 min.", "r²SCAN+rVV10 relaxation, 3 runs (spin-polarised): from 2.2 min (12 atoms, 96 k-points, 2 steps) to 5.0 min (24 atoms, 48 k-points, 2 steps) on 16 vCPUs (Intel Xeon), summing to 10 min.", "r²SCAN+rVV10 single point with band energies, 4 runs (24 atoms, spin-polarised): from 1.7 min (48 k-points, bands at 34 k-points) to 4.5 min (48 k-points, bands at 57 k-points) on 16 vCPUs, summing to 13 min.", "r²SCAN+rVV10+SOC single point with band energies (24 atoms, 8 k-points, bands at 14 k-points): 20 min on 16 vCPUs (Intel Xeon).", "Together these used 14 vCPU-hours."]}}